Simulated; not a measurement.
{"formula": "K2Ti8O17", "space_group": "C2/m", "property": "band gap", "method": {"name": "HSE06, without phonons or spin–orbit coupling, but for the values that name the coupling", "program": "dft"}, "notes": ["HSE06's band edges were sought on its k-mesh, at points where the ground state's bands lie at or near their edges, and where its own levels pointed to a narrower gap. So a place that symmetry doesn't fix is usually taken from those bands, and is only rough.", "Coordinates of k are in the reciprocal axes of the conventional cell."], "structure": {"cell": {"a": 15.752, "b": 3.768, "c": 12.03, "beta": 96.04}, "sites": [["K", "4i", 0.446, 0, 0.1959], ["Ti", "4i", 0.1104, 0, 0.0699], ["Ti", "4i", 0.1522, 0, 0.3272], ["Ti", "4i", 0.1941, 0, 0.5757], ["Ti", "4i", 0.241, 0, 0.8314], ["O", "2a", 0, 0, 0], ["O", "4i", 0.0666, 0, 0.2168], ["O", "4i", 0.108, 0, 0.461], ["O", "4i", 0.1513, 0, 0.7092], ["O", "4i", 0.1693, 0, 0.9344], ["O", "4i", 0.229, 0, 0.1813], ["O", "4i", 0.2722, 0, 0.4325], ["O", "4i", 0.313, 0, 0.6782], ["O", "4i", 0.3615, 0, 0.9161]], "relaxed_in": "r²SCAN", "starting_structure": "a calculated one from the Materials Project"}, "values": {"band_gap_eV": 4.52, "gap_type": "indirect, but nearly direct", "valence_top_at": "zone-boundary point k = (0.5, 0.5, 0)", "conduction_bottom_at": "near k = (1, 0.3, 0)", "least_direct_gap_eV": 4.54, "least_direct_gap_at": "zone-boundary point k = (0.5, 0.5, 0)", "band_gap_with_spin_orbit_eV": 4.52}, "ground_state": {"method": "r²SCAN", "program": "dft", "energy_above_hull_meV_per_atom": 14, "band_gap_eV": 3.32, "magnetic_order": "none"}, "notes_on_the_results": {"notes": ["Spin–orbit coupling doesn't change the gap in r²SCAN on this structure, and so is taken not to change HSE06's."], "on_the_method": {"known_error": "In our tests on 35 oxides of early transition metals to which it gave over 4 eV, HSE06's gap was always wider than the measured one, mostly an edge of absorption, by 1.0 eV on average."}}, "run_times": {"this_property": ["HSE06 single point with band energies (27 atoms, 25 k-points, bands at 9 k-points): 47 s on 16 vCPUs (Intel Xeon).", "r²SCAN+SOC single point with band energies (27 atoms, 36 k-points, with a search for the band edges over many further k-points): 42 s on 16 vCPUs (Intel Xeon).", "Together these used 24 vCPU-minutes.", "Of these, the runs added for a study of the band edges with spin–orbit coupling (methods run: r²SCAN+SOC) used 11 vCPU-minutes.", "A calculation may also rest on runs that weren't added for it."]}}